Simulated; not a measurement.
{"formula": "Fe2Pd5Pt5", "space_group": "C2/m", "property": "orbital make-up of the electronic states", "method": {"name": "r²SCAN, with Löwdin's projections of the states", "program": "our DFT code", "known_error": "In our tests on 61 crystals, our DFT code and VASP agreed within 0.05 eV on a centre and 1 point on a share nine times in ten, but another choice of orbitals often changes a share by 10 to 60% of itself, and typically moves a centre by 0.1 eV, or by 0.3 for an early metal's d and 0.7 for a metal's p."}, "notes": ["Our DFT code projects the states on free atoms' orbitals, made orthogonal by Löwdin's method, and our own script averages over energy, so counts and shares are approximate.", "A shell's centre is the mean energy of the middle 80% of its filled states, over all its element's atoms, and its marks are the means around their 10% and 90% points. Its count includes its share of the bonds, so a formally empty shell has one too.", "Energies are from the Fermi level, and states are counted down to −12 eV. A shell may have gaps between its marks, so its centre is a mean and needn't be a level. Weight in a distant band can pull a mark far out, and the centre too.", "Densities of states are of both spins, and are converged to about 5%, except beside narrow peaks and in dips. Those at the Fermi level are averaged over about 0.1 eV, so beside a steep edge they take in its tail.", "The rest of the states lies in shells that aren't named, such as most elements' outer s, or in no orbital, as between the atoms. Most metals' empty p shells aren't projected on, so their neighbours' counts and shares take in part of that weight.", "These states are calculated without spin–orbit coupling, which would split Pt 5d.", "The remaining notes are on the crystal's structure and ground state.", "r²SCAN puts the magnetic metals Cr, Fe and Co too low in energy beside many of their compounds, so one that has been made can seem unstable, most of all where that element is among its competing phases.", "r²SCAN can give a metal moments that are too large, or that the real one lacks, and can choose the wrong order."], "structure": {"cell": {"a": 11.648, "b": 3.869, "c": 8.742, "beta": 116.27}, "sites": [["Fe", "4i", 0.0843, 0, 0.7544], ["Pd", "2a", 0, 0, 0], ["Pd", "4i", 0.1639, 0, 0.4998], ["Pd", "4i", 0.2555, 0, 0.253], ["Pt", "2d", 0, 0.5, 0.5], ["Pt", "4i", 0.3318, 0, 0.999], ["Pt", "4i", 0.4219, 0, 0.7491]], "relaxed_in": "r²SCAN", "starting_structure": "a calculated one from the Alexandria database"}, "values": {"filled_shells": {"Fe 3d": {"electrons_per_atom": 6.3, "centre_eV": -4.0, "lower_mark_eV": -5.8, "upper_mark_eV": -1.3}, "Pd 4d": {"electrons_per_atom": 9.3, "centre_eV": -2.95, "lower_mark_eV": -5.4, "upper_mark_eV": -0.8}, "Pt 5d": {"electrons_per_atom": 9.0, "centre_eV": -3.29, "lower_mark_eV": -5.7, "upper_mark_eV": -0.8}}, "states_at_the_fermi_level_per_eV_per_atom": 0.7, "mean_states_per_eV_per_atom_in_ranges_from_the_fermi_level": {"−1.5 to 0 eV": 1.25, "−0.3 to 0 eV": 0.81, "0 to 0.3 eV": 0.64, "0 to 1.5 eV": 0.76}, "shares_at_the_fermi_level_percent": {"Pt 5d": 41, "Pd 4d": 36, "Fe 3d": 10, "the rest": 13}, "states_at_the_fermi_level_per_eV_per_atom_of_its_element": {"Fe 3d": 0.43, "Pd 4d": 0.6, "Pt 5d": 0.69}}, "ground_state": {"method": "r²SCAN", "program": "our DFT code", "energy_above_hull_meV_per_atom": 6, "magnetic_order": "ferromagnetic"}, "notes_on_the_results": {"notes": ["Within 1.5 eV of the Fermi level the density of states, per eV and atom and averaged over about 0.1 eV, is highest (1.56) at −1.15 eV. Within 1.5 eV of the Fermi level it is lowest (0.34) at the upper end of that range."]}, "run_times": {"this_property": ["Our DFT code, r²SCAN single point with density of states (12 atoms, 10×10×10 k-mesh, 19×19×19 k-mesh for the density of states, spin-polarised): 8.6 min on 16 vCPUs (AMD EPYC)."]}}